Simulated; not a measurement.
{"formula": "ScNb2Rh9", "space_group": "P4/mmm", "property": "optical response and colour of a metal", "method": {"name": "r²SCAN", "program": "dft", "known_error": "In our tests on 21 metals, its reflectance near 633 nm missed the measured one by 4 percentage points in the median, but by 19 to 28 in copper, TiN and AuAl₂, and in an earlier test by 38 in VN."}, "notes": ["The spectrum is that of independent particles, without local fields or spin–orbit coupling. The free electrons' damping isn't calculated, but taken as 0.1 eV. The transitions between bands are smeared by 0.1 eV, and their lifetimes, which would smooth peaks and dips, are left out.", "A reflectance is a flat surface's at normal incidence, and the colour is that of its mirror reflection in daylight. They and ε are means over polarisations. The film is free-standing and has that mean ε, and the sunlight is AM1.5G. The sphere is far smaller than the wavelength, and a value for a range is a mean over photon energy. The dip is the lowest clear local minimum from 390 to 750 nm, and its place is only rough.", "The lowest plasmon is taken as the first energy at which ε₁ rises through zero with an ε₂ under 2, or under 5 if that zero is sharp. The strongest peak of energy loss can lie far higher. Over 8 eV ε₁ often grazes zero, so the plasmon can be many eV wide, and another zero could have counted. Its energy hasn't been tested against measurement."], "structure": {"cell": {"a": 3.877, "c": 11.634}, "sites": [["Sc", "1a", 0, 0, 0], ["Nb", "2g", 0, 0, 0.3308], ["Rh", "1c", 0.5, 0.5, 0], ["Rh", "2e", 0, 0.5, 0.5], ["Rh", "2h", 0.5, 0.5, 0.3361], ["Rh", "4i", 0, 0.5, 0.1722]], "relaxed_in": "r²SCAN", "starting_structure": "a calculated one from the Alexandria database"}, "values": {"unscreened_plasma_energy_of_free_electrons_eV": 5.44, "least_unscreened_plasma_energy_over_polarisations_eV": 4.94, "polarisation_of_plasmon_and_onset": "across c", "lowest_plasmon_eV": 9.75, "interband_onset_eV": null, "reflectance_percent": {"450 nm": 62, "550 nm": 62, "633 nm": 65, "650 nm": 64}, "permittivity_at_633_nm": {"ε1": 1.0, "ε2": 44}, "dip_in_reflectance": {"wavelength_nm": 500, "reflectance_percent": 57}, "interband_ε2": {"0.5 eV": 38, "0.75 eV": 40, "1 eV": 55, "1.25 eV": 43, "1.5 eV": 40, "2 eV": 43, "3 eV": 37, "5 eV": 8.6}, "colour_CIELAB": {"L*": 83, "a*": 4, "b*": 1, "C*": 4}, "sunlight_absorbed_by_an_opaque_piece_percent": 35, "daylight_through_a_10_nm_film_percent": 12, "width_of_hyperbolic_range_eV": 0.0, "absorption_of_a_small_sphere_in_water_um2_per_um3": {"400 to 700 nm": 7.4, "700 to 1350 nm": 3.2}, "mean_interband_ε2_from_800_to_2500_nm": 43}, "ground_state": {"method": "r²SCAN", "program": "dft", "energy_above_hull_meV_per_atom": 5, "magnetic_order": "none"}, "notes_on_the_results": {"notes": ["The free electrons' plasma energy is 5.44 eV (5.7 across c and 4.9 along c). The plasmon is given for light polarised across c, where the crystal conducts best. That polarisation's ε₁ first rises through zero at 0.76 eV, but with an ε₂ of 44 that is too damped to count as a plasmon. The lowest zero that is sharp, or has little loss, is the plasmon at 9.75 eV.", "Up to 8 eV, the mean ε₂ of the transitions between bands has local peaks of 55 at 1.0 eV and 39 at 2.9 eV. For light polarised across c, the ε₂ of the transitions between bands is already over 1 at 0.3 eV, the lowest energy that is looked at, so no onset is given. A clear window, in which it stays under 1 just above the plasmon, is looked for only where the plasmon lies under 5 eV.", "At 633 nm, by axis, ε is −0.69 + 45i across c and 4.5 + 40i along c. Depending on the polarisation, it reflects 66% across c and 63% along c, a contrast of 3 points.", "Between 0.5 and 5 eV, a small sphere of it in water absorbs with its most prominent peak at 2.40 eV, where its cross-section for each volume is 9.2 μm² per μm³ and ε is 0.03 + 27i for the polarisation that absorbs most. By 5 eV that cross-section has risen further, to 44. The sphere's plasmon needs ε₁ near −3.5 and a small ε₂.", "From 0.95 eV to 1.14 eV, ε₁ is negative for one polarisation and positive for another, and that is the widest of several such stretches. But to count as hyperbolic it has to be larger in size than ε₂ in both, and no such range is 0.05 eV wide. Within that stretch it comes nearest at 1.07 eV, where ε is 2.8 + 56i across c and −2.6 + 55i along c."]}, "run_times": {"this_property": ["r²SCAN single point with independent-particle optics (12 atoms, 384 k-points, 192-point k-mesh for the optics, 212 bands, k·p interpolation between the k-points): 2.7 min on 4 vCPUs (Intel Xeon)."]}}